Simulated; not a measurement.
{"material": "amorphous B₅₅Si₄₅ oxide", "nominal_atomic_percent": {"B": 20.18, "O": 63.3, "Si": 16.51}, "how_its_cells_were_made": "The learned potential PET-MAD-S 1.6 cooled 6 melts of about 99 atoms (starting temperature 3800 to 4500 K) at 100 to 120 K/ps, with its pressure corrected to DFT's, to 45% of their starting temperature, and then to 300 K in a few ps. VASP, in r²SCAN+rVV10 without spin, then relaxed each glass's atoms and volume at 0 K. Springs kept the hot anions from pairing. So fast a quench leaves more disorder than a real glass has, and the composition may really crystallise or unmix.", "cell": "Number 5 of 6. One cell's values scatter about the glass's.", "atoms_in_the_cell": {"B": 20, "O": 64, "Si": 17}, "structure": {"method": "A learned potential's quench, last relaxed in r²SCAN+rVV10 by our DFT code.", "cubic_cell_side_angstrom": 11.275, "positions_angstrom": {"B": [[6.99, 5.79, 4.89], [4.31, 3.98, 10.14], [8.04, 3.49, 5.63], [10.06, 10.89, 10.97], [1.11, 7.04, 3.53], [10.15, 7.18, 3.97], [4.54, 3.93, 7.64], [2.68, 10.2, 8.61], [8.78, 6.77, 10.98], [8.79, 6.95, 5.97], [4.61, 8.43, 0.17], [9.86, 1.41, 7.45], [6.54, 0.91, 8.87], [5.41, 3.27, 0.99], [3.02, 6.15, 2.22], [10.46, 3.84, 5.52], [0.56, 5.44, 9.94], [2.27, 1.63, 0.98], [1.05, 1.66, 7.3], [5.57, 6.34, 2.94]], "O": [[11.24, 7.75, 3.33], [4.72, 5.27, 7.35], [8.83, 0.71, 6.88], [8.78, 3.84, 2.22], [9.73, 7.6, 5.19], [3.5, 7.66, 11.26], [8.36, 4.38, 8.69], [9.32, 3.37, 6.11], [9.52, 6.1, 3.39], [3.16, 1.05, 1.84], [4.36, 6.11, 2.37], [1.44, 6.49, 10.0], [7.18, 2.03, 9.33], [9.72, 2.15, 8.59], [8.64, 6.85, 9.62], [3.55, 7.25, 8.68], [2.22, 5.89, 6.9], [2.08, 1.06, 11.04], [4.6, 3.44, 8.92], [5.46, 9.36, 7.81], [4.9, 8.91, 1.41], [9.2, 6.37, 7.13], [7.0, 11.22, 5.16], [8.86, 3.12, 10.95], [0.79, 4.35, 10.74], [11.09, 1.27, 6.86], [10.77, 5.46, 9.1], [5.2, 2.67, 2.2], [1.55, 2.73, 1.39], [2.24, 7.13, 2.8], [1.32, 1.8, 8.65], [7.68, 4.61, 4.99], [8.95, 10.28, 10.37], [6.53, 7.08, 2.25], [10.15, 10.35, 0.99], [7.16, 2.48, 5.8], [4.59, 10.16, 5.39], [6.3, 9.21, 3.66], [11.22, 4.8, 1.87], [5.25, 0.23, 3.17], [4.14, 7.68, 6.23], [7.49, 6.89, 5.53], [2.46, 5.18, 1.43], [0.19, 4.33, 6.29], [6.16, 11.19, 9.72], [8.54, 5.63, 0.38], [4.48, 3.21, 11.26], [1.44, 10.56, 9.06], [3.71, 10.35, 9.5], [10.88, 0.51, 10.4], [9.24, 7.84, 0.4], [2.51, 4.06, 5.03], [4.33, 3.04, 6.64], [5.85, 5.81, 4.15], [1.02, 6.14, 4.57], [2.88, 9.77, 7.33], [2.02, 1.84, 6.36], [7.52, 9.47, 1.36], [3.74, 1.92, 4.32], [5.49, 8.71, 10.41], [3.77, 5.21, 10.26], [6.56, 3.96, 0.75], [10.57, 3.8, 4.16], [6.27, 0.76, 7.54]], "Si": [[1.1, 0.69, 9.82], [4.28, 9.25, 6.68], [4.31, 1.5, 2.87], [8.53, 2.9, 9.37], [5.77, 10.55, 4.36], [5.26, 9.9, 9.33], [10.0, 4.64, 2.9], [7.33, 0.96, 6.35], [9.25, 5.74, 8.61], [8.88, 9.4, 0.51], [1.49, 5.11, 5.69], [3.68, 6.51, 7.25], [6.34, 8.69, 2.14], [3.05, 6.64, 10.08], [1.2, 4.25, 1.04], [8.16, 4.11, 0.75], [3.15, 2.68, 5.59]]}}, "density": {"method": "The volume that VASP's r²SCAN+rVV10 gave after the learned potential's quench.", "known_error": "It was 4% from the measured density (root mean square) in 45 oxide glasses and dense films.", "g_per_cm3": 1.99}, "thermal_conductivity": {"method": "Calculated by the harmonic theory of Allen and Feldman, in r²SCAN+rVV10 without spin, by our plane-wave PAW DFT code. That relaxed the cell's atoms again at its volume, to 0.003 eV/Å, and found its force constants by perturbation theory, at 500 eV and Γ. They were interpolated to 4×4×4 wavevectors, with the long-ranged forces of the Born charges. A mode's diffusivity sums its couplings to the others by the heat flux, and we gave that sum's delta function a Gaussian's standard deviation of 1.8 meV, which is four spacings of the lower half of the modes. The modes have Bose–Einstein statistics, and the structure is frozen at every temperature. Anharmonicity, the long free paths of sound waves, any electrons' heat and a film's interfaces are left out.", "known_error": "It usually reads low, and it failed its check on films. For about 55 bulk oxide glasses at room temperature, it gave a median 0.8 of the measured value, and 0.65 to 1.1 for eight in ten. About a quarter of those were measured as diffusivities, which we multiplied by our own heat capacities. For 19 oxide and nitride films the median was 0.8 too, but that range was 0.5 to 1.6, and it predicted the changes between one laboratory's films no better than assuming none. In–Zn and In–Ga–Zn oxides read 0.45 to 0.75, and no oxide of Hf or Zr could be checked. Other temperatures are nearly unchecked, and the cold values can be much lower still, as Si₃N₄'s was at 100 K.", "cautions": ["Some of these results are doubtful; see the notes after them."], "at_300_k_w_per_m_k": 0.681, "along_x_y_and_z_at_300_k_w_per_m_k": [0.722, 0.559, 0.763], "by_temperature_w_per_m_k": {"100 K": 0.341, "150 K": 0.464, "200 K": 0.555, "250 K": 0.625, "300 K": 0.681, "400 K": 0.765, "500 K": 0.823, "600 K": 0.865}, "notes_on_the_results": {"cautions": ["In this cell, some interpolated modes away from Γ are imaginary, and are left out."]}}, "dielectric_response": {"method": "Perturbation theory in r²SCAN+rVV10 by our DFT code, on a shifted 2×2×2 mesh, with the ions' part from the harmonic modes at Γ. One soft mode can dominate that part in a cell.", "known_error": "These weren't themselves checked against measurements. In 356 oxide cells both constants were a median 2% above those of a method in VASP, whose static constant erred by about 25% against measured oxides. That one was 1.6 to 1.8 times too high for five of nine films with much La or Zr, and only 0.4 to 0.6 of the four highest measured constants, those of Nb₂O₅, SrTa₂O₆, LaLuO₃ and a bismuth borate.", "electronic_dielectric_constant": 2.1, "static_dielectric_constant": 3.51, "mean_born_charges_e": {"B": 2.22, "O": -1.55, "Si": 3.24}}, "run_times": ["r²SCAN+rVV10 relaxation, perturbation theory with a field and Allen–Feldman sums in our DFT code (101 atoms): 417 s on 16 vCPUs (AMD EPYC)."]}